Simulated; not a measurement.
{"formula": "Ba2CoTaO6", "space_group": "I4/mmm", "property": "electric field gradients and quadrupole couplings", "method": {"name": "r²SCAN+U (U = 2.3 eV on Co)", "program": "dft", "known_error": "In our tests on 74 crystals, none a known magnet or with a U, 83 quadrupole couplings lay typically 10% from the measured ones, but small ones can be far off, and in four salts with nearly degenerate d orbitals Fe's Mössbauer splittings were mostly 1.6 to 3 times too large."}, "notes": ["The gradients are for atoms at rest. Vzz is the tensor's principal value of largest size. A coupling is the size of eQVzz/h, for the isotope's tabulated quadrupole moment Q (Stone, IAEA, INDC(NDS)-0833, 2021). A site's number counts its element's sites in the structure's order.", "Spin–orbit coupling is left out, which can move the gradients at and beside Ta. In our tests it moved some heavy elements' by next to nothing, and Bi's in Bi₂Se₃ by over half.", "The gradients are those of the magnetic state, whose order, uneven filling of the orbitals or slight distortion can give a site a gradient or an asymmetry that the structure's symmetry forbids. Where it makes a site's atoms differ, the largest is given. An NQR line leaves out the hyperfine field of that order, which would split it.", "The remaining notes are on the crystal's structure and ground state.", "In our tests on oxides, the gap in r²SCAN with a U missed measured ones by 0.5 eV on average, and was about as often too wide as too narrow.", "r²SCAN+U can choose the wrong magnetic order, or give one to a crystal that really has none.", "With a U, an order of the d orbitals can distort a crystal far more than it really does."], "caution": "The crystal's structure or ground state is in some doubt; see the notes after the results.", "values": {"sites": {"Ba": {"Vzz_1e21_V_per_m2": -1.07, "asymmetry": 0.0, "isotope": "137Ba", "quadrupole_coupling_size_MHz": 6.12, "highest_NQR_line_MHz": 3.06}, "Co": {"Vzz_1e21_V_per_m2": 11.9, "asymmetry": 0.0, "Vzz_axis": "along c (towards a neighbouring O)", "isotope": "59Co", "quadrupole_coupling_size_MHz": 120, "highest_NQR_line_MHz": 25.8}, "Ta": {"Vzz_1e21_V_per_m2": 17.8, "asymmetry": 0.01, "isotope": "181Ta", "quadrupole_coupling_size_MHz": 1365, "highest_NQR_line_MHz": 293}, "O1": {"Vzz_1e21_V_per_m2": 4.41, "asymmetry": 0.0, "isotope": "17O", "quadrupole_coupling_size_MHz": 2.73, "highest_NQR_line_MHz": 0.82}, "O2": {"Vzz_1e21_V_per_m2": 3.46, "asymmetry": 0.52, "isotope": "17O", "quadrupole_coupling_size_MHz": 2.14, "highest_NQR_line_MHz": 0.614}}}, "structure": {"cell": {"a": 5.816, "c": 7.873}, "sites": [["Ba", "4d", 0, 0.5, 0.25], ["Co", "2a", 0, 0, 0], ["Ta", "2b", 0, 0, 0.5], ["O", "4e", 0, 0, 0.2427], ["O", "8h", 0.259, 0.259, 0]], "relaxed_in": "r²SCAN+U (U = 2.3 eV on Co)", "starting_structure": "a calculated one from the Materials Project"}, "ground_state": {"method": "r²SCAN+U", "program": "dft", "energy_above_hull_meV_per_atom": 27, "magnetic_order": "antiferromagnetic", "kind_of_order_is_decided_in_this_method": false}, "notes_on_the_results": {"notes": ["By Löwdin's projections, Co's d orbitals hold 6.86 electrons, and dxy + dx²−y² − (dxz + dyz)/2 − dz² is +0.66, with z along the axis of Vzz. These counts move charge from anions to cations, so they compare only between sites with like neighbours, and to about 0.03 electron. A positive imbalance makes Vzz more positive, but uneven p orbitals, which aren't counted, often outweigh it.", "The remaining notes are on the crystal's structure and ground state.", "The crystal's relaxation began in space group Fm-3m with 10 atoms in the primitive cell, and didn't keep that symmetry.", "The crystal lies 27 meV per atom above another structure of this formula, one built by analogy with a form of Ba₂CrTaO₆, in space group P6_3/mmc.", "The electrons with a U may settle in several states, and this is the lowest that a search found in this cell."]}, "run_times": {"this_property": ["r²SCAN+U single point with electric field gradients (20 atoms, 192 k-points, spin-polarised): 96 s on 16 vCPUs (Intel Xeon).", "r²SCAN+U single point (20 atoms, 192 k-points, spin-polarised): 71 s on 16 vCPUs (Intel Xeon).", "Together these used 45 vCPU-minutes."]}}